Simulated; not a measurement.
{"formula": "Cu(O2)F3", "space_group": "P2/m", "property": "Bader charges", "method": {"name": "r²SCAN+rVV10, with Bader's analysis of the density", "program": "our DFT code", "known_error": "In our tests on over 100 crystals, our DFT code's and VASP's mean charges of an element differed by 0.01 e in the median, and by about 0.3 e at most, in perchlorates, where our DFT code's match a calculation with all the electrons."}, "notes": ["A Bader charge is not an oxidation state: in a salt it's usually smaller, and in an alloy it also counts how the atoms share the space.", "Our own script averages the atoms' charges, and gives any maximum of the density on a bond between two like atoms of a non-metal or metalloid to those atoms.", "The remaining notes are on the crystal's structure and ground state.", "Without a U, the gap in r²SCAN+rVV10 of a compound with moments on an open d shell can be several times too narrow.", "r²SCAN+rVV10 can choose the wrong magnetic order, or give one to a crystal that really has none."], "structure": {"cell": {"a": 3.765, "b": 2.898, "c": 6.65, "beta": 96.1}, "sites": [["Cu", "1a", 0, 0, 0], ["O", "2m", 0.3454, 0, 0.5116], ["F", "1d", 0.5, 0, 0], ["F", "2n", 0.0374, 0.5, 0.1875]], "relaxed_in": "r²SCAN+rVV10", "starting_structure": "a calculated one from the Alexandria database"}, "values": {"mean_charges_e": {"Cu": 1.72, "O": 0.06, "F": -0.61}, "mean_basin_volumes_Å3": {"Cu": 7.2, "O": 12.9, "F": 13.0}}, "ground_state": {"method": "r²SCAN+rVV10", "program": "our DFT code", "energy_above_hull_meV_per_atom": 26, "magnetic_order": "antiferromagnetic"}, "notes_on_the_results": {"notes": ["The remaining notes are on the crystal's structure and ground state.", "The crystal's relaxation began in space group P-1 with 6 atoms in the primitive cell, and ended within 0.03 Å of the higher symmetry of space group P2/m."]}, "run_times": {"this_property": ["Our DFT code, r²SCAN+rVV10 single point with Bader charges (12 atoms, 720 k-points, spin-polarised): 70 s on 16 vCPUs (AMD EPYC)."]}}